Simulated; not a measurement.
{"formula": "HgSb2S4", "space_group": "C2/m", "property": "refractive index and optical absorption", "method": {"name": "r²SCAN+rVV10 by independent particles, moved to HSE06's gap, without excitons, local fields, phonons or spin–orbit coupling", "program": "dft", "known_error": "In our tests on 54 crystals with direct gaps over 1.2 eV, it missed the refractive index measured below the gap by 3% on average, while Abbe numbers were about a quarter too high, and absorption near the edge was often only half the measured."}, "notes": ["Local fields would lower the index and the absorption most for light polarised perpendicular to its layers. In our tests on four layered semiconductors, that index less the one within the layers was 0.2 to 0.6 too high, so a large birefringence may be half the real one, and a small one many times too small or of the wrong sign. If p, d or f levels of Hg and Sb form a band edge, spin–orbit coupling mixes them, which can brighten a weak or forbidden transition, though not one that parity forbids, and can shrink the spread between polarisations.", "The onsets share the error of HSE06's gap. In our tests on 150 semiconductors to which it gave 1 to 4 eV, HSE06 missed the measured gap by 0.3 eV on average, and was up to about 1 eV too narrow in ionic ones.", "Coordinates of k are in the reciprocal axes of the conventional cell.", "The remaining notes are on the crystal's structure and ground state.", "The gap in r²SCAN+rVV10 is typically 20 to 30% too narrow, by our tests."], "caution": "Some of these results are doubtful; see the notes after them.", "values": {"refractive_index_at_long_wavelengths": 3.15, "electronic_permittivity": 9.93, "refractive_index_at_589_nm": 3.72, "refractive_index_at_589_nm_by_polarisation": {"perpendicular to the ab plane": 3.4, "along a": 3.78, "along b": 3.95}, "birefringence_at_long_wavelengths": 0.33, "birefringence_at_589_nm": 0.544, "abbe_number": null, "onset_of_direct_absorption_at_1_per_μm_eV": 2.27, "onset_above_band_gap_eV": 0.48, "onset_of_direct_absorption_at_10_per_μm_eV": 2.43, "direct_absorption_at_589_nm_per_μm": 0.32, "efficiency_of_an_ideal_solar_cell_0.5_μm_thick_by_direct_absorption_percent": 15.2}, "structure": {"cell": {"a": 14.534, "b": 3.938, "c": 13.705, "beta": 116.98}, "sites": [["Hg", "2a", 0, 0, 0], ["Hg", "2c", 0, 0, 0.5], ["Sb", "4i", 0.2315, 0, 0.3698], ["Sb", "4i", 0.3462, 0, 0.1307], ["S", "4i", 0.0115, 0, 0.8332], ["S", "4i", 0.1543, 0, 0.6645], ["S", "4i", 0.3071, 0, 0.9354], ["S", "4i", 0.3624, 0, 0.565]], "relaxed_in": "r²SCAN+rVV10", "starting_structure": "a calculated one from the Open Quantum Materials Database"}, "ground_state": {"method": "r²SCAN+rVV10", "program": "dft", "energy_above_hull_meV_per_atom": 2, "magnetic_order": "none"}, "notes_on_the_results": {"notes": ["Every transition is moved up by 0.45 eV, which makes the least direct gap 1.80 eV, as in HSE06. That is also its band gap, to within 0.02 eV.", "The transition across r²SCAN+rVV10's least direct gap, at the zone-boundary point k = (1, 0, 0), is forbidden or nearly so: its Kane energy 2|p|²/m is under 0.01 eV. The first transition at that point whose mean Kane energy is 1 eV or more lies 0.65 eV higher.", "Direct absorption that is under 1 per μm, but can still matter in a thick piece, begins at the least direct gap of 1.80 eV.", "Some polarisation reaches 1 per μm at 2.14 eV, and at 2.32 eV all of them do, a spread of 0.18 eV. The first polarisation lies at 5° from a and the last along b, 90° apart.", "Up to 9 eV, the mean ε₂, smoothed by 0.1 eV, has a peak of 17 at 4.3 eV.", "Light of 589 nm lies above the direct gap, so the index there is the real part of a complex one, which we haven't tested and which can change fast with the wavelength. The mean index rises by 0.4866 from 656 to 486 nm, for an Abbe number of 5.6, which doesn't count, since the crystal absorbs at or near those wavelengths.", "Sunlight (AM1.5G) offers 19.9 mA/cm² above the band gap of 1.79 eV, of which a film 500 nm thick on a mirror, with no reflection at its front, absorbs 11.2. With only the radiative loss of a perfect absorber with that gap, a film's efficiency would be 15.2%."]}, "run_times": {"this_property": ["HSE06 single point with band energies (14 atoms, 54 k-points, bands at 6 k-points): 66 s on 16 vCPUs (Intel Xeon).", "r²SCAN+rVV10 single point with independent-particle optics (14 atoms, 54 k-points, 138 bands, k·p interpolation between the k-points): 87 s on 4 vCPUs (Intel Xeon).", "r²SCAN+rVV10 single point with independent-particle optics (14 atoms, 54 k-points, 1 k-point for the optics, 22 empty bands): 56 s on 4 vCPUs (Intel Xeon).", "Together these used 27 vCPU-minutes."]}}